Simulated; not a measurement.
{"fragment": "HCHO", "formula": "CH2O", "face": "tetragonal WSi₂(112)", "about": "Part of a network of reactions for the thermal atomic layer deposition of WSi2 on itself. The slab was cut from the crystal at rev-vdW-DF2's lattice (a = 3.226, c = 7.858 Å), and is 8.4 Å thick, with its lowest 57% of atoms held and Si outermost. In rev-vdW-DF2 it had the lowest surface energy of 19 endings of 9 low-index faces that aren't polar, each in its smallest cell, at chemical potentials midway between those of the film's equilibria with its two neighbouring solids. In rev-vdW-DF2's tests of this slab with Cl, CO and an adatom, a finer k-mesh than the energies' moved an energy of adsorption by up to 0.005 eV (0.3%), a wider cell (where the site was the same) by 0.04 eV (2.4%), and more held layers by 0.09 eV (5.5%), where the percentages are of those energies' mean size. Its outer atoms shift off their symmetric places, in patterns that lie within 0.02 eV a cell of one another. The film is taken to be this form of the crystal, though it may grow in another, or be amorphous.", "method": "Plane-wave PAW DFT. rev-vdW-DF2 made the structures and vibrations, from starts that learned potentials proposed, and r²SCAN+rVV10, optB88-vdW and RPBE are single points on those structures. optB88-vdW is close kin to rev-vdW-DF2, so their agreement shows little, and RPBE has no dispersion, so it binds large fragments too weakly. A star marks what is adsorbed. Each fragment is alone in its cell on a clean face, where a film that grows is crowded and rough. Energies are electronic, with no zero-point energy unless they say so. The slab is W24Si60, with its lowest 48 atoms held, in a cell of 1.24 nm² by 25 Å, with a dipole correction. Its k-mesh is 2×2 shifted for structures and 3×3 for energies, which are extrapolated from a Gaussian smearing of 0.2 eV. Each energy had a search for lower electronic states. rev-vdW-DF2's also tested for a magnet, and the other methods have spin only where it found one. Free molecules and solids were relaxed in rev-vdW-DF2 too, in cells and meshes of their own, and each method has one cutoff for them and the slab. Atoms count as bonded within 1.22 times the sum of their covalent radii plus 0.1 Å, and hollows of different stacking aren't told apart. Wavenumbers are with the slab held still, so by the reduced mass the stretch of a bond to one of its atoms is too low, by up to about half where that atom is much the lighter.", "search": "The learned potential PET-MAD relaxed 40 starts, which were made by docking it at random sites. It then tried 16 changes to the lowest. Another learned potential relaxed 96 more starts. DFT relaxed 4 of the proposed structures.", "known_errors": ["Against 9 binding energies of H, O and small molecules on Ru, Rh and Ir, derived from measurements, the mean absolute error was 0.33 eV (29% of the mean size) in rev-vdW-DF2, 0.49 (43%) in r²SCAN+rVV10, 0.33 (29%) in optB88-vdW and 0.29 (25%) in RPBE. In rev-vdW-DF2, all of them were too strong. RPBE's error is mostly that of NH₃ and two alkanes, which it binds too weakly or not at all. In rev-vdW-DF2, 7 differences between them of over 0.2 eV (0.61 on average) were 25% off, and 100% had the right sign. So rev-vdW-DF2 missed our pass mark (0.2 eV and 25%, with differences under 50% off and 85% right in sign). Trends between faces are barely tested. No measured case had a halogen, a precursor or a large ligand, or was on Mo or a compound.", "A random 75 early fragments were searched again, about three times as hard and from another seed. In rev-vdW-DF2 that found a state over 0.1 eV lower (3% of a mean formation energy) in 6 of them, by at most 0.8 eV. The larger ones among them had had about 50 to 65 starts on PET-MAD, where later ones have 112."], "adsorption_energy_eV": {"reaction": "HCHO(g) → HCHO*", "rev-vdW-DF2": -1.87, "r²SCAN+rVV10": -2.1, "optB88-vdW": -1.89, "RPBE": -1.27, "range": "0.83 eV, 47% of their mean size (0.23 eV without RPBE)", "signs": "agree"}, "formation_energy_eV": {"reaction": "CH4(g) + H2O(g) → HCHO* + 2 H2(g)", "rev-vdW-DF2": 0.46, "r²SCAN+rVV10": 0.51, "optB88-vdW": 0.37, "RPBE": 1.1, "range": "0.73 eV, 120% of their mean size (0.14 eV without RPBE)", "signs": "agree"}, "desorption": {"about": "Whole, by detailed balance with an ideal gas, assuming that every collision sticks with no barrier, on 15 sites a nm². It may react sooner. The adsorbate's atoms vibrate harmonically on a rigid slab, with imaginary modes and those under 50 cm⁻¹ raised to that, which understates the entropy of what is loosely bound.", "°C": [200, 300, 400], "rev-vdW-DF2_zero_point_change_on_adsorbing_eV": 0.11, "free_energy_of_adsorption_at_10_Pa_eV": {"rev-vdW-DF2": [-0.54, -0.28, -0.02], "r²SCAN+rVV10": [-0.76, -0.5, -0.24], "optB88-vdW": [-0.56, -0.3, -0.04], "RPBE": [0.07, 0.33, 0.59]}, "log10_rate_constant_per_s": {"rev-vdW-DF2": [-1.6, 1.7, 4.0], "r²SCAN+rVV10": [-4.0, -0.3, 2.3], "optB88-vdW": [-1.8, 1.5, 3.8], "RPBE": [4.9, 7.0, 8.5], "range": [8.9, 7.3, 6.2], "range_without_RPBE": [2.4, 2.0, 1.7]}}, "in_rev-vdW-DF2": {"bonded": "C to 1 Si; O to 1 Si", "bonds_to_the_slab_Å": {"C1–Si(s)": [1.94], "O4–Si(s)": [1.7]}, "own_bonds_Å": {"C1–H2": 1.1, "C1–H3": 1.1, "C1–O4": 1.45}, "bader_charge_e": -1.39, "bader_charges_e": {"C1": -0.16, "H2": 0.03, "H3": 0.03, "O4": -1.29}, "work_function_eV": {"clean": 4.63, "with_it": 4.46}, "largest_move_of_a_slab_atom_Å": 0.41, "wavenumbers_cm-1": "118 176 285 504 565 728 903 1155 1192 1399 2929 2995", "poses_and_their_eV_above_it_on_the_structures_mesh": [["C to 1 Si; O to 1 Si", 0.0], ["C to 1 Si; O to 1 Si", 0.05], ["C to 1 Si and 1 W; O to 1 Si", 0.33], ["C to 1 Si; O to 1 Si and 1 W", 0.51]], "structure_Å": "C1 0.00 0.00 1.65; H2 0.76 0.58 2.20; H3 -0.82 -0.28 2.34; O4 0.64 -1.19 1.14; Si(s) -0.60 0.94 0.07; Si(s) 0.12 -1.85 -0.34"}, "run_times": ["a search for a fragment's poses with the learned potential PET-MAD (88 atoms): 256 s on 16 vCPUs (AMD EPYC).", "relaxations with a learned potential, and not DFT (88 atoms): 9 s on one shared H100.", "rev-vdW-DF2 relaxation of a slab, 5 runs (84 to 88 atoms): 26 to 154 s each on 16 vCPUs (AMD EPYC).", "rev-vdW-DF2 single point on a slab, with a search for lower electronic states, 3 runs (84 to 88 atoms): 16 to 307 s each on 16 vCPUs (AMD EPYC).", "r²SCAN+rVV10 single point on a slab, with a search for lower electronic states, 2 runs (84 to 88 atoms): 82 to 149 s each on 16 vCPUs (AMD EPYC).", "optB88-vdW single point on a slab, with a search for lower electronic states, 2 runs (84 to 88 atoms): 29 to 53 s each on 16 vCPUs (AMD EPYC).", "RPBE single point on a slab, with a search for lower electronic states, 2 runs (84 to 88 atoms): 19 to 42 s each on 16 vCPUs (AMD EPYC).", "rev-vdW-DF2 force constants of an adsorbate by finite differences in the DFT code (88 atoms): 372 s on 16 vCPUs (AMD EPYC)."]}